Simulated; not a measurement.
{"formula": "Mg2ZnS3", "space_group": "Cc", "property": "electronic permittivity and Born charges", "method": {"name": "HSE06 perturbation theory, with the ions held, on the structure from r²SCAN", "program": "dft", "known_error": "In our tests of HSE06 on 19 crystals without moments, the electronic permittivity was typically 2% from the measured one, and at worst 35% too low."}, "notes": ["Those differ slightly, which adds to the error of any difference between the runs, and can by itself fail a check.", "The indices and the reflectance, at normal incidence, hold well below the gap and above the vibrations, and the polarisability is by Clausius and Mossotti's relation. A single permittivity is a mean over directions, and the single index and the reflectance follow from the mean electronic permittivity. The principal indices are listed lowest first, and the birefringence is their spread.", "Tensors have x along a and y in the plane of a and b, and a Born tensor is that of the atom at its site's listed position, with a row for each direction of the field. An element's sites are numbered in the structure's order.", "The structure's stability wasn't tested in HSE06.", "The remaining notes are on the crystal's structure and ground state.", "The gap in r²SCAN is typically 20 to 30% too narrow, by our tests."], "caution": "Some of these results are doubtful; see the notes after them.", "values": {"electronic_permittivity": 4.14, "refractive_index": 2.03, "principal_refractive_indices": [2.031, 2.031, 2.042], "birefringence": 0.011, "reflectance_below_the_gap": 0.116, "electronic_polarisability_Å3_per_formula_unit": 15.8, "electronic_permittivity_tensor": [[4.14, 0, -0.02], [0, 4.12, 0], [-0.02, 0, 4.16]], "born_charges_e": [{"site": "Mg1", "mean": 1.93, "tensor": [[1.92, 0.09, 0.11], [-0.11, 1.96, 0], [0.11, 0, 1.91]]}, {"site": "Mg2", "mean": 1.92, "tensor": [[1.94, 0.09, -0.06], [-0.12, 1.93, -0.09], [-0.06, 0.08, 1.9]]}, {"site": "Zn", "mean": 1.97, "tensor": [[1.96, -0.01, -0.06], [-0.01, 1.93, -0.07], [-0.06, 0.08, 2.02]]}, {"site": "S1", "mean": -1.93, "tensor": [[-2.05, 0.04, -0.08], [0.01, -1.88, -0.01], [-0.09, 0, -1.86]]}, {"site": "S2", "mean": -1.93, "tensor": [[-1.91, 0.12, 0.05], [0.1, -2.03, -0.08], [0.05, -0.03, -1.87]]}, {"site": "S3", "mean": -1.95, "tensor": [[-1.86, 0.08, 0.03], [0.08, -1.9, -0.07], [0.04, -0.03, -2.09]]}]}, "structure": {"cell": {"a": 6.821, "b": 11.833, "c": 6.811, "beta": 109.32}, "sites": [["Mg", "4a", 0, 0.0836, 0], ["Mg", "4a", 0.001, 0.2529, 0.5003], ["Zn", "4a", 0.0017, 0.4187, 0.0016], ["S", "4a", 0.3662, 0.4156, 0.1202], ["S", "4a", 0.3795, 0.2439, 0.6211], ["S", "4a", 0.3816, 0.0777, 0.1346]], "relaxed_in": "r²SCAN", "starting_structure": "a calculated one from the Alexandria database"}, "ground_state": {"method": "r²SCAN", "program": "dft", "energy_above_hull_meV_per_atom": 31, "magnetic_order": "none"}, "notes_on_the_results": {"notes": ["The field's k-mesh was a little too coarse. So HSE06's response is corrected by two thirds of the change that r²SCAN shows from that mesh to a converged one, since HSE06's electronic permittivity changed by about that share in our tests. Uncorrected, the mean electronic permittivity is 4.06."]}, "run_times": {"this_property": ["HSE06 single point (12 atoms, 12 k-points): 9 s on 16 vCPUs (AMD EPYC).", "HSE06 DFPT permittivity and Born charges with their ground state (12 atoms, 12 k-points): 5.6 min on 16 vCPUs (AMD EPYC).", "r²SCAN DFPT permittivity and Born charges with their ground state (12 atoms, 12 k-points): 40 s on 4 vCPUs (AMD EPYC).", "r²SCAN DFPT permittivity and Born charges with their ground state (12 atoms, 36 k-points, 36-point k-mesh for the density and further k-points of its own for the field's response): 20 s on 16 vCPUs (AMD EPYC).", "Together these used 1.7 vCPU-hours."]}}